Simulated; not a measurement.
{"formula": "Ca5Au2", "space_group": "C2/c", "property": "plasma frequency and Fermi velocity", "method": {"name": "r²SCAN", "program": "The DFT code and BoltzTraP2 26.3.1", "known_error": "In our tests on 28 metals, its plasma frequencies missed the measured ones by 13% in the median and were mostly too high, most of all in the magnets Fe and FeSn, at 1.7 and 2.6 times the measured."}, "notes": ["BoltzTraP2 interpolated the bands from 2806 irreducible k-points. The sums over the Fermi surface are at 300 K, without spin–orbit coupling. The plasma frequency is Drude's, unscreened. All electrons are taken to have one mean free path λ, which isn't calculated. Correlations that make electrons heavier are left out."], "values": {"plasma_frequency_eV": 2.94, "rms_fermi_velocity_1e5_m_per_s": 3.71, "resistivity_times_mean_free_path_1e-16_ohm_m2": 22.5, "lowest_plasma_frequency_eV": 2.81, "highest_plasma_frequency_eV": 3.12, "resistivity_times_mean_free_path_along_best_axis_1e-16_ohm_m2": 20.1, "resistivity_times_mean_free_path_along_worst_axis_1e-16_ohm_m2": 24.5}, "structure": {"cell": {"a": 16.781, "b": 6.917, "c": 7.717, "beta": 97.73}, "sites": [["Ca", "4e", 0, 0.0744, 0.25], ["Ca", "8f", 0.0911, 0.3945, 0.921], ["Ca", "8f", 0.2178, 0.0799, 0.3162], ["Au", "8f", 0.1107, 0.2087, 0.5817]], "relaxed_in": "r²SCAN", "starting_structure": "a measured one from the Crystallography Open Database"}, "ground_state": {"method": "r²SCAN", "program": "dft", "energy_above_hull_meV_per_atom": 0, "magnetic_order": "none"}, "notes_on_the_results": {"notes": ["The plasma frequency is 3.12 eV along b, 2.87 at 33° from c and 2.81 at 33° from the normal to the bc plane, with a root mean square of 2.94.", "The resistivity times λ is 20.1 × 10⁻¹⁶ Ω m² along b, 23.5 at 14° from the normal to the bc plane and 24.5 at 14° from c, with a harmonic mean of 22.5."]}, "run_times": {"this_property": ["r²SCAN single point with band energies, 11 runs (14 atoms, 100 k-points): from 23 s (bands at 57 k-points) to 1.8 min (bands at 1,020 k-points) on 16 vCPUs (AMD EPYC), summing to 9.3 min.", "BoltzTraP2, band interpolation and Boltzmann transport, 5 runs (14 atoms): from 2 s (9 bands, 138 irreducible k-points) to 34 s (9 bands, 2,806 irreducible k-points) on 4 vCPUs (Intel Xeon), summing to 48 s.", "Together these used 2.5 vCPU-hours."]}}